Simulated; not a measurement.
{"formula": "Y3ZnGe2", "space_group": "Pnma", "property": "electric field gradients and quadrupole couplings", "method": {"name": "r²SCAN", "program": "dft", "known_error": "In our tests on 74 crystals, none a known magnet or with a U, 83 quadrupole couplings lay typically 10% from the measured ones, but small ones can be far off, and in four salts with nearly degenerate d orbitals Fe's Mössbauer splittings were mostly 1.6 to 3 times too large."}, "notes": ["The gradients are for atoms at rest. Vzz is the tensor's principal value of largest size. A coupling is the size of eQVzz/h, for the isotope's tabulated quadrupole moment Q (Stone, IAEA, INDC(NDS)-0833, 2021). A site's number counts its element's sites in the structure's order.", "The gradients are those of the magnetic state, whose order, uneven filling of the orbitals or slight distortion can give a site a gradient or an asymmetry that the structure's symmetry forbids. Where it makes a site's atoms differ, the largest is given. An NQR line leaves out the hyperfine field of that order, which would split it."], "caution": "Some of these results are doubtful; see the notes after them.", "values": {"sites": {"Y1": {"Vzz_1e21_V_per_m2": 1.09, "asymmetry": 0.74}, "Y2": {"Vzz_1e21_V_per_m2": 4.51, "asymmetry": 0.64}, "Y3": {"Vzz_1e21_V_per_m2": -2.25, "asymmetry": 0.92}, "Zn": {"Vzz_1e21_V_per_m2": -1.08, "asymmetry": 0.93, "Vzz_axis": "along c", "isotope": "67Zn", "quadrupole_coupling_size_MHz": 3.18, "highest_NQR_line_MHz": 0.851}, "Ge1": {"Vzz_1e21_V_per_m2": -6.52, "asymmetry": 0.45, "isotope": "73Ge", "quadrupole_coupling_size_MHz": 30.9, "highest_NQR_line_MHz": 5.06}, "Ge2": {"Vzz_1e21_V_per_m2": 4.21, "asymmetry": 0.45, "isotope": "73Ge", "quadrupole_coupling_size_MHz": 20.0, "highest_NQR_line_MHz": 3.27}}}, "structure": {"cell": {"a": 11.468, "b": 4.191, "c": 11.583}, "sites": [["Y", "4c", 0.0572, 0.25, 0.1216], ["Y", "4c", 0.2027, 0.25, 0.803], ["Y", "4c", 0.3729, 0.25, 0.0635], ["Zn", "4c", 0.1387, 0.25, 0.3598], ["Ge", "4c", 0.3121, 0.25, 0.4985], ["Ge", "4c", 0.4793, 0.25, 0.8204]], "relaxed_in": "r²SCAN", "starting_structure": "a calculated one from the Alexandria database"}, "ground_state": {"method": "r²SCAN", "program": "dft", "energy_above_hull_meV_per_atom": 53, "magnetic_order": "ferromagnetic", "kind_of_order_is_decided_in_this_method": false}, "notes_on_the_results": {"notes": ["At Y1, Y2, Y3, Ge1 and Ge2, a coarser mesh of k-points may change the gradient by up to a quarter, or by 0.04 × 10²¹ V/m² where it is small.", "Where the asymmetry is near 1, Vzz's sign and axis say little.", "The remaining notes are on the crystal's structure and ground state.", "The magnetic order is undecided, since the lowest states are too close to rank with confidence. DFT often gives a metal weak moments that the real one lacks, so this one's may not be real."]}, "run_times": {"this_property": ["r²SCAN single point with electric field gradients, 2 runs (24 atoms, spin-polarised): 3.4 min (144 k-points) and 5.6 min (320 k-points) on 16 vCPUs (Intel Xeon)."]}}